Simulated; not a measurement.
{"formula": "BaSrReN3", "space_group": "P6_3/mmc", "property": "orbital make-up of the electronic states", "method": {"name": "r²SCAN, with Löwdin's projections of the states", "program": "our DFT code", "known_error": "In our tests on 61 crystals, our DFT code and VASP agreed within 0.05 eV on a centre and 1 point on a share nine times in ten, but another choice of orbitals often changes a share by 10 to 60% of itself, and typically moves a centre by 0.1 eV, or by 0.3 for an early metal's d and 0.7 for a metal's p."}, "notes": ["Our DFT code projects the states on free atoms' orbitals, made orthogonal by Löwdin's method, and our own script averages over energy, so counts and shares are approximate.", "A shell's centre is the mean energy of the middle 80% of its filled states, over all its element's atoms, and its marks are the means around their 10% and 90% points. Its count includes its share of the bonds, so a formally empty shell has one too.", "What a shell has below the lowest energy that is counted, as in the 2s bands of N, O and F, is left out, so its count can be short.", "Energies are from the valence-band top, and states are counted down to −12 eV, or −17 for Ba 5p. A shell may have gaps between its marks, so its centre is a mean and needn't be a level. Weight in a distant band can pull a mark far out, and the centre too.", "The shares of the highest filled and the lowest empty state are means over any states that are degenerate with them. Those within 0.3 eV can differ, since a flatter band nearby can outweigh that state.", "The rest of the states lies in shells that aren't named, such as most elements' outer s, or in no orbital, as between the atoms. Most metals' empty p shells aren't projected on, so their neighbours' counts and shares take in part of that weight.", "The empty d shells of Ba and Sr are projected on for the shares, and not for the counts.", "The d shells of Ba and Sr are wide enough to take in part of the neighbours' states, so their weight in the filled states can be too high.", "These states are calculated without spin–orbit coupling, which would split Ba 5p and Re 5d.", "The remaining notes are on the crystal's structure and ground state.", "The gap in r²SCAN is typically 20 to 30% too narrow, by our tests."], "values": {"filled_shells": {"Ba 5p": {"electrons_per_atom": 6.0, "centre_eV": -12.3, "lower_mark_eV": -12.7, "upper_mark_eV": -12.0}, "Re 5d": {"electrons_per_atom": 4.7, "centre_eV": -2.82, "lower_mark_eV": -4.0, "upper_mark_eV": -0.3}, "N 2p": {"electrons_per_atom": 4.3, "centre_eV": -2.0, "lower_mark_eV": -3.8, "upper_mark_eV": -0.5}}, "shares_within_0.3_eV_of_the_valence_band_top_percent": {"N 2p": 39, "Re 5d": 35, "Ba 5d": 4, "Sr 4d": 2, "the rest": 21}, "shares_within_0.3_eV_of_the_conduction_band_bottom_percent": {"Re 5d": 45, "N 2p": 29, "Ba 5d": 13, "Sr 4d": 8, "the rest": 6}, "shares_of_the_highest_filled_state_percent": {"Re 5d": 51, "N 2p": 14, "Sr 4d": 2, "Ba 5d": 1, "the rest": 33}, "shares_of_the_lowest_empty_state_percent": {"N 2p": 33, "Re 5d": 30, "Ba 5d": 23, "Sr 4d": 13, "the rest": 1}}, "structure": {"cell": {"a": 6.351, "c": 7.147}, "sites": [["Ba", "2c", "1/3", "2/3", 0.25], ["Sr", "2a", 0, 0, 0], ["Re", "2d", "1/3", "2/3", 0.75], ["N", "6h", 0.8289, 0.6578, 0.25]], "relaxed_in": "r²SCAN", "starting_structure": "a calculated one from the Alexandria database"}, "ground_state": {"method": "r²SCAN", "program": "our DFT code", "energy_above_hull_meV_per_atom": 0, "magnetic_order": "none"}, "notes_on_the_results": {"notes": ["The highest energy at which Ba 5p holds most of the states is −11.93 eV, and the next band begins 7.50 eV above that."]}, "run_times": {"this_property": ["Our DFT code, r²SCAN single point with density of states, 2 runs (12 atoms, 100 k-points, 800-point k-mesh for the density of states): 9 to 20 s each on 16 vCPUs.", "Of these, the runs added for the analysis of the shells (methods run: r²SCAN) used 2.4 vCPU-minutes.", "Of these, the runs added for the analysis of the band edges (methods run: r²SCAN) used 5.3 vCPU-minutes.", "A calculation may also rest on runs that weren't added for it."]}}